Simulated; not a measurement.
{"property": "how strain changes a hop's barrier", "host": "zinc-blende GaP", "formula": "GaP", "defect": "Al on a site of Ga paired with a vacancy of Ga", "symbol": "Al_Ga–v_Ga", "method": "Plane-wave PAW DFT, in a supercell of 256 sites with one k-point away from Γ, Gaussian smearing of 0.01 eV and no symmetry, at 0 K and without vibrations, dispersion or spin–orbit coupling. The starts are the lowest form and the highest saddle of the lowest path for long-range travel that a search with elastic bands had found in r²SCAN, without strain and with an older build. That path keeps the vacancy within 5.4 Å of the guest. r²SCAN relaxed the atoms to 0.005 eV/Å without strain, and to 0.01 at each strain of the series. The saddle, to twice those forces, came from a minimum-mode search that tested its curvature and order once but not its ends, and was mostly followed by relaxations across that mode and our own Newton steps along it. HSE06 and PBEsol each moved the atoms again, without strain. Each method has its own lattice and elastic constants, and its cutoff's middle is 450 eV in r²SCAN, 390 eV in HSE06 and 390 eV in PBEsol. Each relaxed cell was searched for lower electronic states. A strained one starts from the unstrained structure and magnetic order, so another form may come lower under strain. Dipoles come from the stress less the perfect supercell's, averaged over the defect's own symmetry. Charged formation energies have Kumagai and Oba's correction, with r²SCAN's static permittivity and its slope in the strain. Their dipoles take the band edge's own slope, in place of the program's estimated offset. A barrier is a plain difference of energies.", "known_error": "This kind missed its check against measurements. The main methods missed five measured migration volumes, all small, by 93% of their mean size on average. Only one was in a host with a gap, germanium, where r²SCAN has the right sign but over twice the size. No saddle's anisotropy was checked. A migration volume can depend on the supercell's size, mostly in oxides and Ge. In r²SCAN a larger supercell changed 13 of 77 migration volumes by over 10% and 0.5 Å³, with a median of 19% among those. Ten of them were among the 32 in oxides, and two among the five in Ge.", "definitions": "Strain and stress are positive in tension. The conventional cell's a lies along x and its b in the plane of x and y, and tensors are listed as xx, yy, zz, yz, xz and xy. The elastic dipole is minus the formation energy's slope in the strain, with the atoms' chemical potentials fixed. The relaxation volume is that energy's slope in the pressure, where 1 Å³ is 6.24 meV/GPa. It's the crystal's change of volume at a fixed number of sites. An atom's listed neighbours are only its nearest, and may leave out bonds that are over about a tenth longer. So these volumes and the series leave out the new site that a vacancy's atom may take elsewhere, which its formation volume and enthalpy would include. A charged defect's values depend on where its electrons go, and have the Fermi level tied to the valence band's top unless they name the conduction band. Where a strain splits either edge, dipoles and slopes take its mean. The barrier is the saddle's energy over the lowest form's, which needn't lie beside it, and leaves out the defect's formation. The migration dipole is the saddle's less the mean over the lowest form's orientations, and a positive migration volume means that pressure raises the barrier. Under biaxial strain the crystal is a film on the named plane with a free face, and under uniaxial stress a bar along the named direction with free sides, both by linear elasticity. Slopes are for the printed orientation under each equivalent plane or direction. The series takes at each sign the one that lowers the energy most, as if the defect could turn, and does so for the form and the saddle separately, so it gives the easiest copy of this hop, which needn't be enough for long-range travel. The barrier's slopes hold only while a strain splits the lowest form's orientations by less than kT.", "notes": ["Another saddle on the path lay within 0.15 eV of this one, and could become the highest under strain.", "This charge needn't be the stable one at a given Fermi level."], "host_crystal": {"space_group": "F-43m", "a_b_c_Å": {"r²SCAN": [5.452, 5.452, 5.452], "HSE06": [5.465, 5.465, 5.465], "PBEsol": [5.438, 5.438, 5.438]}, "volume_per_atom_Å3": {"r²SCAN": 20.26, "HSE06": 20.4, "PBEsol": 20.1}, "bulk_modulus_GPa": {"r²SCAN": 88, "HSE06": 88, "PBEsol": 85}, "elastic_constants_in_r²SCAN_GPa": {"C11": 142, "C12": 61, "C44": 73}, "band_gap_eV": {"r²SCAN": 1.85, "HSE06": 2.27, "PBEsol": 1.46}, "gap_under_pressure_meV_per_GPa": {"r²SCAN": -19.1, "HSE06": -20.1, "PBEsol": -21.1}}, "lowest_form": {"charge": -3, "net_spin_μB": 0, "structure_in_r²SCAN": {"point_group_within_0.04_Å": "m", "in_words": "One Al has 4 P at 2.31 to 2.39 Å, and lies on a site of Ga, which in the perfect crystal has 4 neighbours at a mean 2.36 Å. A site of Ga, which in the perfect crystal has 4 neighbours at a mean 2.36 Å, is empty, with 4 P at 2.15 to 2.17 Å from its middle.", "nearest_atoms_Å": ["Al -1.33 -1.33 -0.04", "P 2.57 2.57 -1.20", "P 0.09 2.57 1.28", "P 2.57 0.09 1.28", "P 0.08 0.08 -1.22", "P -2.75 -2.75 -1.32", "P -2.73 -0.03 1.40", "P -0.03 -2.73 1.40"]}, "Bader_charges_and_volumes_in_r²SCAN": "Al +2.19 e and 6.2 Å³; the perfect host's Ga +0.92 e and 14.7 Å³; the perfect host's P -0.92 e and 25.8 Å³", "elastic_dipole_eV": {"r²SCAN": [-6.0, -6.0, -6.0, 0.0, 0.0, 0.0], "HSE06": [-6.3, -6.3, -6.3, 0.0, 0.0, 0.0], "PBEsol": [-8.4, -8.4, -8.4, 0.0, 0.0, 0.0]}, "relaxation_volume_Å3": {"r²SCAN": -11.0, "HSE06": -11.5, "PBEsol": -15.8}, "relaxation_volume_with_the_Fermi_level_at_the_conduction_band_Å3": {"r²SCAN": -1.8, "HSE06": -1.9, "PBEsol": -5.6}}, "saddle": {"charge": -3, "net_spin_μB": 0, "structure_in_r²SCAN": {"point_group_within_0.04_Å": "1", "in_words": "One Al has 4 P at 2.32 to 2.41 Å, and lies 0.17 Å from a site of Ga, which in the perfect crystal has 4 neighbours at a mean 2.36 Å. One Ga lies between the sites, with 1 P at 2.24 Å and 2 P at 2.57 to 2.58 Å. A site of Ga, which in the perfect crystal has 4 neighbours at a mean 2.36 Å, is empty, with 3 P at 2.12 to 2.26 Å and 1 P at 2.95 Å from its middle. A site of Ga, which in the perfect crystal has 4 neighbours at a mean 2.36 Å, is empty, with 4 P at 2.16 to 2.32 Å from its middle. The host's other largest moves are P by 0.59 Å.", "nearest_atoms_Å": ["Ga 0.31 0.25 0.47", "Al -2.00 -1.03 -1.14", "P 2.09 2.96 -2.24", "P 2.07 -2.23 2.96", "P 2.53 0.04 0.68", "P -0.49 2.92 0.36", "P -0.49 0.37 -2.21", "P -0.54 -2.17 0.27", "P -0.54 0.45 2.88", "P -3.35 -2.39 -2.46", "P -3.27 0.40 0.34"]}, "Bader_charges_and_volumes_in_r²SCAN": "Al +2.20 e and 5.9 Å³; Ga +0.93 e and 14.7 Å³", "elastic_dipole_eV": {"r²SCAN": [-0.5, -8.6, -8.6, 1.6, 0.1, -0.3], "HSE06": [-1.1, -9.0, -9.0, 1.5, 0.1, -0.3], "PBEsol": [-3.4, -10.1, -10.1, 1.6, 0.0, -0.2]}, "relaxation_volume_Å3": {"r²SCAN": -10.8, "HSE06": -11.6, "PBEsol": -14.8}, "relaxation_volume_with_the_Fermi_level_at_the_conduction_band_Å3": {"r²SCAN": -1.6, "HSE06": -2.0, "PBEsol": -4.7}}, "hop": {"largest_moves_between_its_ends": "Ga by (0.0, 2.6, -2.6) Å", "barrier_eV": {"r²SCAN": 2.08, "HSE06": 2.07, "PBEsol": 1.86}, "migration_dipole_eV": {"r²SCAN": [5.5, -2.6, -2.5, 1.6, 0.1, -0.3], "HSE06": [5.3, -2.7, -2.7, 1.5, 0.1, -0.3], "PBEsol": [5.0, -1.7, -1.7, 1.6, 0.0, -0.2]}, "migration_volume_Å3": {"r²SCAN": 0.2, "HSE06": -0.1, "PBEsol": 1.0}, "slopes_of_the_barrier": {"meV_per_%_of_biaxial_strain": {"(0 0 1)": {"r²SCAN": -51, "HSE06": -49, "PBEsol": -48}, "(0 1 0)": {"r²SCAN": -52, "HSE06": -49, "PBEsol": -49}, "(1 0 0)": {"r²SCAN": 98, "HSE06": 99, "PBEsol": 79}}, "meV_per_%_of_strain_under_uniaxial_stress": {"[1 1 0]": {"r²SCAN": -21, "HSE06": -21, "PBEsol": -21}, "[1 -1 0]": {"r²SCAN": -28, "HSE06": -26, "PBEsol": -25}, "[1 0 -1]": {"r²SCAN": -24, "HSE06": -23, "PBEsol": -23}, "[0 1 1]": {"r²SCAN": 32, "HSE06": 33, "PBEsol": 22}, "[0 1 -1]": {"r²SCAN": 64, "HSE06": 64, "PBEsol": 55}, "[1 0 1]": {"r²SCAN": -27, "HSE06": -25, "PBEsol": -24}}}, "classical_rates_with_an_assumed_prefactor_of_1e13_per_s": {"at_400_°C": {"log10_of_hops_per_s": {"r²SCAN": -2.6, "HSE06": -2.5, "PBEsol": -0.9}, "factor_at_1_GPa_of_pressure": {"r²SCAN": 0.97, "HSE06": 1.0, "PBEsol": 0.9}, "range_of_the_methods_in_decades": 1.6}}}, "agreement_of_the_methods": "Each of the defect's volumes and slopes has 3 methods. Of the 14 that aren't close to zero, they differ on the sign of 1 (the migration volume), and their range is a median 17% of the largest size.", "series_in_r²SCAN": {"hydrostatic_pressure": {"volume_change_%": [-1.5, 0.0, 1.5], "pressure_GPa": [1.36, 0.0, -1.27], "lowest_form": {"mean_distance_from_Al_to_its_4_nearest_P_Å": [2.36, 2.37, 2.38], "mean_distance_from_an_empty_site_of_Ga_to_its_neighbours_Å": [2.121, 2.156, 2.191]}, "saddle": {"mean_distance_from_Al_to_its_4_nearest_P_Å": [2.34, 2.349, 2.357], "mean_distance_from_an_empty_site_of_Ga_to_its_neighbours_less_any_that_has_left_its_site_Å": [2.299, 2.322, 2.346]}, "barrier_eV": [2.08, 2.078, 2.076]}, "biaxial_strain_on_(0 0 1)_unless_another_is_named": {"strain_%": [-2.0, -1.0, 0.0, 1.0, 2.0], "stress_GPa": [-3.24, -1.57, 0.0, 1.46, 2.83], "volume_change_per_unit_strain": 1.15, "lowest_form": {"plane": ["(0 0 1)", "(0 0 1)", null, "(0 1 0)", "(0 1 0)"], "mean_distance_from_Al_to_its_4_nearest_P_Å": [2.356, 2.363, 2.37, 2.379, 2.388], "mean_distance_from_an_empty_site_of_Ga_to_its_neighbours_Å": [2.107, 2.132, 2.156, 2.184, 2.212]}, "saddle": {"plane": ["(1 0 0)", "(1 0 0)", null, "(0 1 0)", "(0 1 0)"], "mean_distance_from_Al_to_its_4_nearest_P_Å": [2.335, 2.342, 2.349, 2.356, 2.363], "mean_distance_from_an_empty_site_of_Ga_to_its_neighbours_less_any_that_has_left_its_site_Å": [2.286, 2.304, 2.322, 2.341, 2.361]}, "barrier_eV": [1.881, 1.98, 2.078, 2.014, 1.93]}, "uniaxial_stress_along_[1 1 0]_unless_another_is_named": {"strain_%": [-1.0, 0.0, 1.0], "stress_GPa": [-1.52, 0.0, 1.45], "volume_change_per_unit_strain": 0.56, "lowest_form": {"direction": ["[1 1 0]", null, "[1 -1 0]"], "mean_distance_from_Al_to_its_4_nearest_P_Å": [2.367, 2.37, 2.374], "mean_distance_from_an_empty_site_of_Ga_to_its_neighbours_Å": [2.144, 2.156, 2.169]}, "saddle": {"direction": ["[0 1 -1]", null, "[1 -1 0]"], "mean_distance_from_Al_to_its_4_nearest_P_Å": [2.346, 2.349, 2.352], "mean_distance_from_an_empty_site_of_Ga_to_its_neighbours_less_any_that_has_left_its_site_Å": [2.311, 2.322, 2.331]}, "barrier_eV": [2.013, 2.078, 2.045]}}, "run_times": ["r²SCAN relaxation and search for lower states of the perfect supercell, in the DFT code (256 atoms): 176 s on 32 vCPUs (AMD EPYC).", "r²SCAN relaxation and search for lower states, in the DFT code (255 atoms): 596 s on 32 vCPUs (Intel Xeon).", "r²SCAN relaxations and searches for lower states under strain of the perfect supercell, in the DFT code, 7 runs (256 atoms): 316 to 649 s each on 32 vCPUs (AMD EPYC).", "r²SCAN relaxations and searches for lower states under strain, in the DFT code (255 atoms): 2,943 s on 32 vCPUs (AMD EPYC 9755).", "r²SCAN saddle search and search for lower states, in the DFT code (255 atoms): 1,577 s on 32 vCPUs (Intel Xeon).", "r²SCAN saddle searches and searches for lower states under strain, in the DFT code (255 atoms): 2,724 s on 32 vCPUs (AMD EPYC 9755).", "HSE06 relaxation and search for lower states of the perfect supercell, in the DFT code (256 atoms): 56 s on one H200.", "HSE06 relaxation and search for lower states, in the DFT code (255 atoms): 2,093 s on 32 vCPUs (Intel Xeon).", "HSE06 saddle search and search for lower states, in the DFT code (255 atoms): 1,892 s on 32 vCPUs (Intel Xeon).", "PBEsol relaxation and search for lower states of the perfect supercell, in the DFT code (256 atoms): 196 s on 16 vCPUs (AMD EPYC).", "PBEsol relaxation and search for lower states, in the DFT code (255 atoms): 484 s on 16 vCPUs (AMD EPYC 9755).", "PBEsol saddle search and search for lower states, in the DFT code (255 atoms): 1,301 s on 16 vCPUs (Intel Xeon)."]}